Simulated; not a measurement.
{"material": "amorphous SiO₂/largely crystalline HfO₂ with an oxide layer of 75% Lu and 25% P", "family": "dipole layers between amorphous silica and largely crystalline hafnia", "design": {"dopant": "Lu", "codopant": "P", "share": 25}, "added_cations_1e14_per_cm2": {"Lu": 5.44, "P": 1.81}, "method": "Learned potentials made this structure. NEP89 quenched the two films, and PET-MAD relaxed them, and then, with every mass set to 25 u, melted the middle of the stack at 5000 K, held it at 3200 K for 4.5 ps, cooled it to 1400 K in 9 ps and then to 100 K, and relaxed it. r²SCAN at 500 eV (PAW, Γ point, dipole correction) then relaxed it for up to 12 steps, towards 0.12 eV/Å. Atoms tagged 0 stayed where the potentials put them, and those tagged 2 moved as one body. The undoped stacks' and crystalline oxides' values were calculated beforehand in the DFT code, with the same PAW files. A threshold shift is the vacuum step of a blank, which is the same stack with a layer of HfO₂, less this stack's. In trials with P alone, no chain of bonds joined the silica to the hafnia in 3 of 16 cells. The shift of such a cell is that of two separate faces with the oxide between them, and not of a bonded gate stack.", "check_against_measurements": "This method missed its check: for six elements, differences between mean shifts were 0.32 V off, where 0.25 was allowed and predicting no change gives 0.44. That supports a large change's direction, and not its size. The other quantities are unchecked. No measured shift was compared for Lu. No measured shift was compared for P.", "limits": "There is no silicon channel, gate metal or fixed charge, and the layer was put at the interface by hand. The potentials have no explicit long-range electrostatics. PET-MAD's energies favour large dipoles more than r²SCAN's do, so it probably exaggerates differences between layers. The slab's free faces can set its gap. The melt's height is fixed by an assumed volume for each oxide, which the added thickness mostly repeats.", "note": "This is one small glass. Its step scatters from glass to glass by 0.6 to 1.2 V, depending on the layer, so only the mean of many is a prediction. A state's shares are as the DFT code divides it among the atoms, and another division would give other shares.", "zero_of_the_shifts": "The blank only adds HfO₂ to HfO₂, which should shift nothing, yet its vacuum step lies 0.26 ± 0.05 V from that of the stack with no layer, for an unknown cause. So the zero of these shifts is unsure by about that much, and those from the blank were mostly more negative than the measured ones.", "threshold_shift_of_all_cells_V": {"mean": -0.301, "standard_error": 0.088, "cells": 125, "mean_from_the_stack_with_no_layer": -0.046}, "r2SCAN": {"vacuum_step_hafnia_less_silica_eV": -0.788, "slab_gap_eV": 4.149, "highest_filled_state_shares": {"Si": 0.0, "O": 0.94, "Hf": 0.06, "Lu": 0.0, "P": 0.0}, "lowest_empty_state_shares": {"Si": 0.01, "O": 0.46, "Hf": 0.45, "Lu": 0.08, "P": 0.0}, "threshold_shift_V": -1.614, "largest_force_left_eV_per_angstrom": 0.11, "dopants": {"Lu": {"effective_coordination_number": 5.33, "oxygen_bond_angstrom": 2.228, "share_of_its_oxygens_on_Si": 0.52, "share_of_its_oxygens_on_Hf": 0.41}, "P": {"effective_coordination_number": 3.98, "oxygen_bond_angstrom": 1.536, "share_of_its_oxygens_on_Si": 0.25, "share_of_its_oxygens_on_Hf": 0.25}}, "Si_O_Si_bridges": 42, "oxygens_on_one_Si": 13, "O_O_bonds": 0}, "structure_from_the_learned_potentials": {"cell_angstrom": [10.5, 10.5, 29.0], "elements": "Si O O O O O Si Si Si O O Si O O O O Si O Si O O Si Si O O O Si O O Si O O Si Si O Si O Si O O Si Si Si O O O O O Si O O O O O O O O O Si O O O Si O Si O Si O O O Si O Hf Hf Hf O O O O O O O O O O O O Hf Hf Hf O O Hf Hf Hf O Hf Hf O Hf Hf O O O O O Hf O O O Hf Hf O Hf O O O Hf O Hf O O O O O O O O Hf O O O O O O Hf Hf Hf O Hf O O O O O Lu O O P Lu O O Lu Lu O O Lu Lu O O O O O O P O", "tags": "1110001011101001010110000001010001111000110010010101001010110110100101012222112221122111111211222121212111221111211122122111122222122121222111221111111111111111111111", "positions_angstrom": [[10.12, 6.006, 11.077], [9.114, 5.37, 9.973], [4.397, 1.622, 11.122], [1.648, 9.165, 5.774], [3.771, 7.743, 5.396], [7.476, 1.032, 6.037], [4.11, 1.172, 12.657], [8.667, 5.42, 8.451], [2.053, 7.972, 10.997], [0.276, 4.628, 11.702], [6.257, 3.443, 11.292], [5.131, 8.196, 6.183], [0.076, 0.394, 12.923], [7.151, 5.95, 8.331], [3.136, 3.356, 7.34], [6.265, 7.615, 13.764], [9.757, 3.975, 6.428], [1.856, 4.148, 9.646], [4.71, 3.02, 7.312], [4.138, 2.534, 13.584], [2.78, 4.307, 12.101], [0.182, 9.459, 6.39], [2.316, 7.725, 6.093], [6.136, 0.165, 8.06], [9.752, 8.157, 6.053], [8.655, 4.036, 7.617], [6.038, 0.501, 6.5], [1.474, 2.136, 11.378], [9.465, 2.635, 5.623], [3.722, 4.076, 13.356], [4.958, 1.707, 6.374], [1.26, 6.576, 5.674], [10.224, 6.617, 6.238], [1.318, 0.512, 11.767], [5.364, 0.379, 13.337], [5.62, 2.33, 10.332], [5.622, 9.201, 10.365], [5.891, 5.716, 7.342], [1.317, 1.88, 8.641], [0.708, 3.971, 7.145], [6.592, 10.17, 9.55], [6.49, 4.793, 12.181], [0.189, 0.71, 8.8], [9.818, 6.382, 7.81], [0.739, 2.69, 14.055], [0.458, 9.828, 7.966], [9.933, 0.17, 5.675], [8.042, 9.528, 10.001], [9.016, 1.282, 6.391], [3.217, 7.136, 14.916], [6.062, 6.858, 6.168], [10.377, 0.571, 10.4], [9.345, 1.273, 8.011], [4.539, 5.926, 8.233], [2.702, 0.436, 12.723], [2.402, 7.455, 7.703], [9.18, 6.801, 12.105], [9.585, 5.311, 5.5], [1.55, 3.728, 11.213], [3.33, 7.59, 10.054], [4.741, 8.423, 7.754], [9.735, 1.427, 15.742], [10.118, 1.566, 14.101], [5.104, 2.772, 8.856], [5.484, 0.111, 14.961], [5.697, 9.625, 5.677], [1.774, 3.389, 8.21], [0.812, 7.004, 10.576], [5.662, 4.224, 6.742], [6.499, 6.01, 11.186], [3.788, 7.325, 8.51], [6.82, 1.186, 10.301], [4.39, 4.6, 23.164], [7.89, 9.852, 23.182], [6.139, 1.936, 22.067], [7.89, 0.82, 21.79], [2.727, 2.27, 16.385], [4.632, 2.371, 18.087], [6.141, 8.558, 23.551], [4.391, 3.347, 21.579], [7.893, 8.602, 21.596], [4.203, 9.791, 15.39], [6.106, 10.028, 19.851], [6.137, 5.747, 23.596], [6.136, 0.501, 23.603], [1.416, 7.693, 17.68], [2.736, 4.795, 19.784], [9.496, 1.078, 18.0], [4.377, 8.838, 19.43], [2.696, 8.88, 16.369], [6.224, 7.56, 19.813], [4.39, 0.82, 21.782], [7.954, 3.629, 19.512], [0.908, 8.643, 19.428], [4.389, 9.854, 23.179], [0.889, 0.821, 21.782], [0.889, 4.601, 23.169], [4.45, 3.224, 16.241], [4.392, 8.6, 21.595], [2.709, 6.14, 18.239], [7.888, 4.6, 23.167], [6.272, 4.718, 19.463], [2.64, 0.504, 23.6], [7.818, 10.197, 17.999], [6.216, 2.185, 19.98], [2.725, 7.388, 19.947], [2.641, 7.19, 22.076], [9.636, 3.308, 23.542], [9.631, 4.642, 19.487], [7.81, 2.407, 17.758], [4.559, 3.803, 19.536], [2.726, 1.107, 18.18], [9.643, 8.56, 23.552], [7.798, 8.743, 19.568], [4.154, 4.836, 17.518], [5.829, 1.481, 15.806], [7.89, 6.075, 21.784], [9.639, 1.938, 22.071], [2.561, 9.914, 19.548], [9.641, 7.191, 22.077], [2.641, 5.749, 23.597], [2.597, 2.234, 19.882], [9.418, 2.042, 19.868], [9.553, 7.653, 19.921], [1.658, 10.35, 17.049], [2.641, 3.308, 23.534], [0.885, 3.348, 21.585], [9.641, 0.503, 23.604], [2.64, 1.937, 22.065], [7.889, 3.348, 21.582], [6.094, 4.332, 15.642], [9.639, 5.748, 23.597], [0.891, 6.073, 21.783], [0.96, 6.253, 14.098], [0.89, 8.599, 21.595], [6.19, 0.913, 18.393], [0.89, 9.855, 23.178], [6.14, 7.191, 22.075], [6.138, 3.306, 23.536], [0.907, 3.733, 19.438], [3.398, 4.545, 14.869], [1.276, 4.828, 17.678], [4.391, 6.073, 21.778], [2.64, 8.561, 23.549], [2.463, 7.582, 12.569], [9.323, 5.872, 14.108], [1.428, 8.677, 14.679], [8.603, 1.821, 13.469], [1.949, 7.395, 14.04], [7.785, 3.047, 15.249], [0.696, 2.262, 17.996], [7.626, 4.628, 13.325], [0.842, 3.386, 16.075], [7.077, 7.937, 11.298], [6.867, 9.675, 15.141], [4.023, 7.746, 17.634], [5.122, 6.11, 15.025], [8.624, 0.472, 11.682], [4.443, 10.384, 17.984], [7.903, 9.262, 12.904], [9.383, 4.332, 15.559], [8.472, 7.728, 14.901], [1.657, 9.539, 11.006], [5.058, 5.009, 13.083], [7.415, 8.556, 14.211], [10.121, 10.059, 19.052]]}, "structure_after_r2SCAN": {"cell_angstrom": [10.5, 10.5, 29.0], "elements": "Si O O O O O Si Si Si O O Si O O O O Si O Si O O Si Si O O O Si O O Si O O Si Si O Si O Si O O Si Si Si O O O O O Si O O O O O O O O O Si O O O Si O Si O Si O O O Si O Hf Hf Hf O O O O O O O O O O O O Hf Hf Hf O O Hf Hf Hf O Hf Hf O Hf Hf O O O O O Hf O O O Hf Hf O Hf O O O Hf O Hf O O O O O O O O Hf O O O O O O Hf Hf Hf O Hf O O O O O Lu O O P Lu O O Lu Lu O O Lu Lu O O O O O O P O", "tags": "1110001011101001010110000001010001111000110010010101001010110110100101012222112221122111111211222121212111221111211122122111122222122121222111221111111111111111111111", "positions_angstrom": [[10.13, 6.086, 11.013], [9.124, 5.36, 9.967], [4.37, 1.705, 11.05], [1.648, 9.165, 5.774], [3.771, 7.743, 5.396], [7.476, 1.032, 6.037], [4.126, 1.281, 12.584], [8.667, 5.42, 8.451], [2.03, 8.021, 10.907], [0.322, 4.749, 11.677], [6.239, 3.525, 11.265], [5.131, 8.196, 6.183], [0.109, 0.426, 12.847], [7.151, 5.95, 8.331], [3.136, 3.356, 7.34], [6.305, 7.652, 13.73], [9.757, 3.975, 6.428], [1.821, 4.206, 9.596], [4.71, 3.02, 7.312], [4.227, 2.68, 13.486], [2.844, 4.367, 11.939], [0.182, 9.459, 6.39], [2.316, 7.725, 6.093], [6.136, 0.165, 8.06], [9.752, 8.157, 6.053], [8.655, 4.036, 7.617], [6.038, 0.501, 6.5], [1.457, 2.199, 11.281], [9.465, 2.635, 5.623], [3.778, 4.231, 13.196], [4.958, 1.707, 6.374], [1.26, 6.576, 5.674], [10.224, 6.617, 6.238], [1.34, 0.576, 11.7], [5.43, 0.498, 13.185], [5.636, 2.388, 10.322], [5.598, 9.274, 10.386], [5.891, 5.716, 7.342], [1.317, 1.88, 8.641], [0.708, 3.971, 7.145], [6.58, 10.215, 9.557], [6.496, 4.899, 12.119], [0.189, 0.71, 8.8], [9.818, 6.382, 7.81], [0.786, 2.78, 13.811], [0.458, 9.828, 7.966], [9.933, 0.17, 5.675], [8.03, 9.568, 9.983], [9.016, 1.282, 6.391], [3.152, 7.268, 14.798], [6.062, 6.858, 6.168], [10.401, 0.565, 10.385], [9.345, 1.273, 8.011], [4.539, 5.926, 8.233], [2.713, 0.563, 12.677], [2.402, 7.455, 7.703], [9.205, 6.926, 12.029], [9.585, 5.311, 5.5], [1.542, 3.792, 11.163], [3.34, 7.608, 10.039], [4.741, 8.423, 7.754], [9.775, 1.433, 15.506], [10.174, 1.66, 13.932], [5.104, 2.772, 8.856], [5.482, 0.235, 14.806], [5.697, 9.625, 5.677], [1.774, 3.389, 8.21], [0.77, 7.103, 10.437], [5.662, 4.224, 6.742], [6.529, 6.084, 11.082], [3.788, 7.325, 8.51], [6.821, 1.236, 10.296], [4.59, 4.979, 22.737], [8.09, 10.232, 22.755], [6.34, 2.315, 21.64], [8.09, 1.2, 21.363], [2.843, 2.298, 16.023], [4.737, 2.68, 17.748], [6.341, 8.937, 23.124], [4.591, 3.726, 21.152], [8.093, 8.981, 21.17], [4.075, 10.102, 15.141], [6.325, 10.39, 19.481], [6.338, 6.126, 23.17], [6.336, 0.881, 23.176], [1.479, 7.916, 17.362], [2.922, 5.106, 19.402], [9.688, 1.359, 17.64], [4.621, 9.134, 19.038], [2.603, 9.106, 16.072], [6.414, 7.938, 19.365], [4.59, 1.199, 21.355], [8.137, 4.002, 19.092], [1.067, 9.093, 19.013], [4.589, 10.233, 22.752], [1.089, 1.2, 21.356], [1.09, 4.981, 22.742], [4.536, 3.28, 15.865], [4.592, 8.979, 21.168], [2.832, 6.443, 17.904], [8.088, 4.979, 22.74], [6.457, 5.094, 18.954], [2.84, 0.883, 23.173], [7.973, 10.535, 17.57], [6.404, 2.581, 19.558], [2.928, 7.749, 19.531], [2.841, 7.569, 21.649], [9.836, 3.687, 23.116], [9.785, 5.034, 19.044], [8.001, 2.694, 17.385], [4.763, 4.165, 19.133], [2.847, 1.359, 17.915], [9.843, 8.94, 23.126], [8.072, 9.126, 19.142], [4.286, 5.182, 17.061], [5.925, 1.606, 15.595], [8.09, 6.455, 21.357], [9.839, 2.318, 21.644], [2.778, 10.256, 19.278], [9.841, 7.57, 21.65], [2.842, 6.128, 23.17], [2.73, 2.563, 19.491], [9.696, 2.486, 19.464], [9.77, 7.974, 19.506], [1.541, 10.473, 17.058], [2.841, 3.688, 23.108], [1.085, 3.727, 21.158], [9.841, 0.882, 23.177], [2.84, 2.316, 21.638], [8.089, 3.727, 21.155], [6.164, 4.432, 15.399], [9.84, 6.128, 23.17], [1.091, 6.452, 21.356], [0.93, 6.278, 14.081], [1.09, 8.978, 21.168], [6.358, 1.232, 18.022], [1.09, 10.234, 22.751], [6.34, 7.57, 21.648], [6.338, 3.685, 23.109], [1.004, 4.03, 19.035], [3.303, 4.645, 14.689], [1.437, 5.138, 17.311], [4.591, 6.452, 21.352], [2.84, 8.94, 23.122], [2.389, 7.533, 12.452], [9.26, 6.039, 14.039], [1.336, 8.764, 14.436], [8.669, 1.952, 13.281], [1.887, 7.436, 13.916], [7.892, 3.188, 15.052], [0.865, 2.587, 17.558], [7.697, 4.729, 13.185], [1.139, 3.773, 15.663], [7.051, 8.005, 11.324], [6.745, 9.706, 15.122], [4.14, 8.011, 17.159], [5.041, 6.266, 15.254], [8.634, 0.512, 11.64], [4.607, 10.684, 17.651], [7.908, 9.358, 12.929], [9.519, 4.437, 15.361], [8.462, 7.873, 14.955], [1.734, 9.605, 10.957], [5.091, 5.164, 13.015], [7.397, 8.636, 14.207], [10.051, 10.39, 18.923]]}, "run_times": ["melt and quench of 2 cells with the learned potential PET-MAD, 64 runs (166 atoms): 4,031 to 7,036 s each on 4 vCPUs (AMD EPYC).", "r²SCAN relaxation, 126 runs (166 atoms): 109 to 1,159 s each on 16 vCPUs (AMD EPYC, Intel Xeon).", "HSE06 single point, 4 runs (166 atoms): 487 to 1,197 s each on 16 vCPUs (AMD EPYC, Intel Xeon)."]}